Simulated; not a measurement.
{"formula": "Y2CoRh", "space_group": "P4/mmm", "property": "altermagnetism and spin splitting", "method": {"name": "r²SCAN", "program": "dft", "known_error": "Its classing of a given order agreed with a second analysis for all 137 antiferromagnets in our tests, so it is as sure as the calculated order and structure."}, "notes": ["The remaining notes are on the crystal's structure and ground state.", "r²SCAN puts the magnetic metals Cr, Fe and Co too low in energy beside many of their compounds, so one that has been made can seem unstable, most of all where that element is among its competing phases.", "r²SCAN can give a metal moments that are too large, or that the real one lacks, and can choose the wrong order."], "structure": {"cell": {"a": 4.826, "c": 3.393}, "sites": [["Y", "2e", 0, 0.5, 0.5], ["Co", "1a", 0, 0, 0], ["Rh", "1c", 0.5, 0.5, 0]], "relaxed_in": "r²SCAN", "starting_structure": "a calculated one from the Alexandria database"}, "values": {"is_altermagnet": false, "largest_spin_moment_within_a_sphere_μB": 1.49}, "ground_state": {"method": "r²SCAN", "program": "dft", "energy_above_hull_meV_per_atom": 37, "magnetic_order": "antiferromagnetic"}, "notes_on_the_results": {"notes": ["In the calculated order, spins are parallel out to 3.39 Å, and opposed in all of the Co–Co pairs at 4.83 Å and in all at 5.90 Å. The real crystal's pattern can be another.", "It isn't an altermagnet, since a translation takes one spin's atoms to the other's, which makes the two spins' bands the same at every k-point. None of the orders that were searched is one."]}}